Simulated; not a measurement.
{"formula": "IrCu3", "space_group": "R-3m", "property": "electric field gradients and quadrupole couplings", "method": {"name": "r²SCAN", "program": "dft", "known_error": "These runs use's own PAW data, which differ from the ground state's."}, "notes": ["The gradients are for atoms at rest. Vzz is the tensor's principal value of largest size. A coupling is the size of eQVzz/h, for the isotope's tabulated quadrupole moment Q (Stone, IAEA, INDC(NDS)-0833, 2021). A site's number counts its element's sites in the structure's order.", "Spin–orbit coupling is left out, which can move the gradients at and beside Ir. In our tests it moved some heavy elements' by next to nothing, and Bi's in Bi₂Se₃ by over half."], "caution": "Some of these results are doubtful; see the notes after them.", "structure": {"cell": {"a": 2.623, "c": 25.014}, "sites": [["Ir", "3a", 0, 0, 0], ["Cu", "3b", 0, 0, 0.5], ["Cu", "6c", 0, 0, 0.2469]], "relaxed_in": "r²SCAN", "starting_structure": "a calculated one from the Alexandria database"}, "values": {"sites": {"Ir": {"Vzz_1e21_V_per_m2": 12.2, "asymmetry": 0.0, "Vzz_axis": "along c", "isotope": "191Ir", "quadrupole_coupling_size_MHz": 242, "highest_NQR_line_MHz": 121}, "Cu1": {"Vzz_1e21_V_per_m2": -1.47, "asymmetry": 0.0, "isotope": "63Cu", "quadrupole_coupling_size_MHz": 7.8, "highest_NQR_line_MHz": 3.9}, "Cu2": {"Vzz_1e21_V_per_m2": -1.23, "asymmetry": 0.0, "isotope": "63Cu", "quadrupole_coupling_size_MHz": 6.56, "highest_NQR_line_MHz": 3.28}}}, "ground_state": {"method": "r²SCAN", "program": "dft", "energy_above_hull_meV_per_atom": 53, "magnetic_order": "none"}, "notes_on_the_results": {"notes": ["By Löwdin's projections in the DFT code, Ir's d orbitals hold 8.04 electrons, and dxy + dx²−y² − (dxz + dyz)/2 − dz² is −0.30, with z along the axis of Vzz. These counts move charge from anions to cations, so they compare only between sites with like neighbours, and to about 0.03 electron. A positive imbalance makes Vzz more positive, but uneven p orbitals, which aren't counted, often outweigh it.", "The gradient at Ir is less sure than the known error says.", "At Cu1 and Cu2, a coarser mesh of k-points may change the gradient by up to a quarter, or by 0.04 × 10²¹ V/m² where it is small.", "The remaining notes are on the crystal's structure and ground state.", "Another structure of this formula, one from Alexandria in space group Pnma, lies 22 meV per atom below the crystal."]}, "run_times": {"this_property": ["r²SCAN single point with electric field gradients (4 atoms, 21,296 k-points): 2.4 min on 4 vCPUs (Intel Xeon).", "r²SCAN single point with electric field gradients on a coarser k-mesh as a check (4 atoms, 8,192 k-points): 59 s on 4 vCPUs (Intel Xeon).", "r²SCAN single point (4 atoms, 5,292 k-points): 53 s on 4 vCPUs (Intel Xeon).", "Together these used 17 vCPU-minutes."]}}